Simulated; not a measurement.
{"formula": "FrYPo2", "space_group": "P6_3/mmc", "property": "refractive index and optical absorption", "method": {"name": "r²SCAN with spin–orbit coupling, by independent particles, with the shift that would give HSE06's gap without the coupling, and without excitons, local fields or phonons", "program": "dft", "known_error": "In our tests it missed 15 measured gaps of compounds of Tl, Pb or Bi by 0.4 eV on average, mostly too low, and eight refractive indices were 4% too high."}, "notes": ["Each transition is smeared by 0.1 eV, which limits how well an onset is placed.", "The remaining notes are on the crystal's structure and ground state.", "Nearly all the compounds of Fr and Po from which the hull is built are copies of like elements' compounds, so a missing competing phase is likelier than usual.", "Without spin–orbit coupling, the gap in r²SCAN+rVV10 of a compound of Pb, Bi or Po can be far wider than the real one, as it is in PbTe and Bi₂Te₃.", "With spin–orbit coupling a gap in r²SCAN+rVV10 is usually too narrow, so it needn't be nearer the real one than the gap without."], "values": {"refractive_index_at_long_wavelengths": 2.8, "electronic_permittivity": 7.86, "refractive_index_at_589_nm": 3.4, "refractive_index_at_589_nm_by_polarisation": {"across c": 3.61, "along c": 2.94}, "birefringence_at_long_wavelengths": 0.103, "birefringence_at_589_nm": 0.67, "abbe_number": null, "onset_of_direct_absorption_at_1_per_μm_eV": 1.37, "onset_above_band_gap_eV": 0.42, "onset_of_direct_absorption_at_10_per_μm_eV": 1.86, "direct_absorption_at_589_nm_per_μm": 25, "efficiency_of_an_ideal_solar_cell_0.5_μm_thick_by_direct_absorption_percent": 20.5}, "structure": {"cell": {"a": 4.605, "c": 18.395}, "sites": [["Fr", "2c", "1/3", "2/3", 0.25], ["Y", "2a", 0, 0, 0], ["Po", "4f", "1/3", "2/3", 0.5954]], "relaxed_in": "r²SCAN+rVV10", "starting_structure": "a guess, made by putting other elements into another crystal's structure, with its cell estimated from like compounds, by learned potentials and a fit to DFT's volumes"}, "ground_state": {"method": "r²SCAN+rVV10", "program": "dft", "energy_above_hull_meV_per_atom": 0, "magnetic_order": "none"}, "notes_on_the_results": {"notes": ["Every transition is moved up by 0.17 eV, which without the coupling would make the least direct gap 1.88 eV, as in HSE06. The coupling narrows r²SCAN's least direct gap by 0.76 eV, to 0.94 eV, which the shift makes 1.11 eV. It narrows r²SCAN's band gap by 0.77 eV, and the same change turns the 1.72 eV in HSE06 into 0.94 eV.", "Some polarisation reaches 1 per μm at 1.29 eV, and at 1.68 eV all of them do, a spread of 0.38 eV. By axis, it is first reached at 1.68 eV across c and 1.29 eV along c.", "Up to 8 eV, the mean ε₂, smoothed by 0.1 eV, has peaks of 8.2 at 2.2 eV and 8.5 at 5.0 eV.", "Light of 589 nm lies above the direct gap, so the index there is the real part of a complex one, which we haven't tested and which can change fast with the wavelength. The mean index doesn't rise from 656 nm to 486, where it is 3.77 and 2.52, so it has no Abbe number.", "Sunlight (AM1.5G) offers 51.2 mA/cm² above the band gap of 0.94 eV, of which a film 500 nm thick on a mirror, with no reflection at its front, absorbs 34.3 by direct transitions. With only the radiative loss of a perfect absorber with that gap, a film's efficiency would be 20.5%.", "Without the coupling, by the same functional and shift, absorption would reach 1 per μm at 2.15 eV, which is 0.43 eV above its band gap of 1.72 eV; the spread between polarisations would be 0.28 eV; at 589 nm the absorption would be 0.38 per μm and the index 3.25; a film's efficiency would be 16.3%."]}, "run_times": {"this_property": ["r²SCAN single point, 2 runs (8 atoms): 16 s (50 k-points) and 32 s (128 k-points) on 4 vCPUs (Intel Xeon).", "r²SCAN single point with band energies, 3 runs (8 atoms, 50 k-points): from 25 s (bands at 10 k-points) to 53 s (bands at 44 k-points) on 4 vCPUs (Intel Xeon), summing to 1.8 min.", "HSE06 single point (8 atoms, 72 k-points): 21 s on 16 vCPUs (Intel Xeon).", "r²SCAN+SOC single point with band energies (8 atoms, 50 k-points, with a search for the band edges over many further k-points): 2.6 min on 16 vCPUs (Intel Xeon).", "r²SCAN+SOC single point with independent-particle optics (8 atoms, 98 k-points, 6,272-point k-mesh for the optics, 134 empty bands): 71 min on 32 vCPUs (Intel Xeon).", "r²SCAN single point with independent-particle optics (8 atoms, 98 k-points, 6,272-point k-mesh for the optics, 67 empty bands): 5.4 min on 16 vCPUs (Intel Xeon).", "r²SCAN single point with independent-particle optics (8 atoms, 72 k-points, 67 empty bands, k·p interpolation between the k-points): 2.9 min on 4 vCPUs (AMD EPYC).", "Together these used 40 vCPU-hours."]}}